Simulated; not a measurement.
{"fragment": "CH3Cl", "formula": "CH3Cl", "face": "tetragonal WSi₂(112)", "about": "Part of a network of reactions for the thermal atomic layer deposition of WSi2 on itself. The slab was cut from the crystal at rev-vdW-DF2's lattice (a = 3.226, c = 7.858 Å), and is 8.4 Å thick, with its lowest 57% of atoms held and Si outermost. In rev-vdW-DF2 it had the lowest surface energy of 19 endings of 9 low-index faces that aren't polar, each in its smallest cell, at chemical potentials midway between those of the film's equilibria with its two neighbouring solids. In rev-vdW-DF2's tests of this slab with Cl, CO and an adatom, a finer k-mesh than the energies' moved an energy of adsorption by up to 0.005 eV (0.3%), a wider cell (where the site was the same) by 0.04 eV (2.4%), and more held layers by 0.09 eV (5.5%), where the percentages are of those energies' mean size. Its outer atoms shift off their symmetric places, in patterns that lie within 0.02 eV a cell of one another. The film is taken to be this form of the crystal, though it may grow in another, or be amorphous.", "method": "Plane-wave PAW DFT. rev-vdW-DF2 made the structures and vibrations, from starts that learned potentials proposed, and r²SCAN+rVV10, optB88-vdW and RPBE are single points on those structures. optB88-vdW is close kin to rev-vdW-DF2, so their agreement shows little, and RPBE has no dispersion, so it binds large fragments too weakly. A star marks what is adsorbed. Each fragment is alone in its cell on a clean face, where a film that grows is crowded and rough. Energies are electronic, with no zero-point energy unless they say so. The slab is W24Si60, with its lowest 48 atoms held, in a cell of 1.24 nm² by 25 Å, with a dipole correction. Its k-mesh is 2×2 shifted for structures and 3×3 for energies, which are extrapolated from a Gaussian smearing of 0.2 eV. Each energy had a search for lower electronic states. rev-vdW-DF2's also tested for a magnet, and the other methods have spin only where it found one. Free molecules and solids were relaxed in rev-vdW-DF2 too, in cells and meshes of their own, and each method has one cutoff for them and the slab. Atoms count as bonded within 1.22 times the sum of their covalent radii plus 0.1 Å, and hollows of different stacking aren't told apart. Wavenumbers are with the slab held still, so by the reduced mass the stretch of a bond to one of its atoms is too low, by up to about half where that atom is much the lighter.", "search": "The learned potential PET-MAD relaxed 40 starts, which were made by docking it at random sites. It then tried 16 changes to the lowest. Another learned potential relaxed 96 more starts. DFT relaxed 5 of the proposed structures.", "known_errors": ["Against 9 binding energies of H, O and small molecules on Ru, Rh and Ir, derived from measurements, the mean absolute error was 0.33 eV (29% of the mean size) in rev-vdW-DF2, 0.49 (43%) in r²SCAN+rVV10, 0.33 (29%) in optB88-vdW and 0.29 (25%) in RPBE. In rev-vdW-DF2, all of them were too strong. RPBE's error is mostly that of NH₃ and two alkanes, which it binds too weakly or not at all. In rev-vdW-DF2, 7 differences between them of over 0.2 eV (0.61 on average) were 25% off, and 100% had the right sign. So rev-vdW-DF2 missed our pass mark (0.2 eV and 25%, with differences under 50% off and 85% right in sign). Trends between faces are barely tested. No measured case had a halogen, a precursor or a large ligand, or was on Mo or a compound.", "A random 75 early fragments were searched again, about three times as hard and from another seed. In rev-vdW-DF2 that found a state over 0.1 eV lower (3% of a mean formation energy) in 6 of them, by at most 0.8 eV. The larger ones among them had had about 50 to 65 starts on PET-MAD, where later ones have 112."], "adsorption_energy_eV": {"reaction": "CH3Cl(g) → CH3Cl*", "rev-vdW-DF2": -0.36, "r²SCAN+rVV10": -0.41, "optB88-vdW": -0.4, "RPBE": 0.07, "range": "0.48 eV, 155% of their mean size (0.05 eV without RPBE)", "signs": "differ, but only by RPBE's"}, "formation_energy_eV": {"reaction": "CH4(g) + HCl(g) → CH3Cl* + H2(g)", "rev-vdW-DF2": 0.48, "r²SCAN+rVV10": 0.53, "optB88-vdW": 0.43, "RPBE": 1.01, "range": "0.58 eV, 95% of their mean size (0.10 eV without RPBE)", "signs": "agree"}, "desorption": {"about": "Whole, by detailed balance with an ideal gas, assuming that every collision sticks with no barrier, on 15 sites a nm². It may react sooner. The adsorbate's atoms vibrate harmonically on a rigid slab, with imaginary modes and those under 50 cm⁻¹ raised to that, which understates the entropy of what is loosely bound.", "°C": [200, 300, 400], "rev-vdW-DF2_zero_point_change_on_adsorbing_eV": 0.02, "free_energy_of_adsorption_at_10_Pa_eV": {"rev-vdW-DF2": [0.66, 0.85, 1.05], "r²SCAN+rVV10": [0.6, 0.8, 1.0], "optB88-vdW": [0.62, 0.82, 1.02]}, "log10_rate_constant_per_s": {"rev-vdW-DF2": [11.1, 11.5, 11.8], "r²SCAN+rVV10": [10.5, 11.1, 11.4], "optB88-vdW": [10.7, 11.2, 11.6], "range": [0.6, 0.4, 0.4]}, "unbound_at_this_structure_or_too_weakly_bound_for_a_rate_in": ["RPBE"]}, "in_rev-vdW-DF2": {"bonded": "no bond to the slab", "bonds_to_the_slab_Å": "none, and the nearest contact is 2.82 Å", "own_bonds_Å": {"C1–H2": 1.09, "C1–H3": 1.09, "C1–H4": 1.1, "C1–Cl5": 1.8}, "bader_charge_e": 0.03, "bader_charges_e": {"C1": 0.11, "H2": 0.06, "H3": 0.06, "H4": 0.07, "Cl5": -0.27}, "work_function_eV": {"clean": 4.63, "with_it": 4.19}, "largest_move_of_a_slab_atom_Å": 0.11, "wavenumbers_cm-1": "30 39 49 53 70 143 675 996 1002 1322 1412 1419 2961 3057 3087", "structure_Å": "C1 0.00 0.00 2.84; H2 0.28 0.22 3.88; H3 -0.95 0.48 2.56; H4 0.80 0.28 2.14; Cl5 -0.22 -1.78 2.71"}, "run_times": ["a search for a fragment's poses with the learned potential PET-MAD (89 atoms): 191 s on 16 vCPUs (AMD EPYC).", "relaxations with a learned potential, and not DFT (89 atoms): 18 s on one shared H100.", "rev-vdW-DF2 relaxation of a slab, 6 runs (84 to 89 atoms): 26 to 297 s each on 16 vCPUs (AMD EPYC).", "rev-vdW-DF2 single point on a slab, with a search for lower electronic states, 3 runs (84 to 89 atoms): 16 to 202 s each on 16 vCPUs (AMD EPYC).", "r²SCAN+rVV10 single point on a slab, with a search for lower electronic states, 2 runs (84 to 89 atoms): 82 to 143 s each on 16 vCPUs (AMD EPYC).", "optB88-vdW single point on a slab, with a search for lower electronic states, 2 runs (84 to 89 atoms): 29 to 60 s each on 16 vCPUs (AMD EPYC).", "RPBE single point on a slab, with a search for lower electronic states, 2 runs (84 to 89 atoms): 19 to 52 s each on 16 vCPUs (AMD EPYC).", "rev-vdW-DF2 force constants of an adsorbate by finite differences in the DFT code (89 atoms): 493 s on 16 vCPUs (AMD EPYC)."]}